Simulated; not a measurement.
{"formula": "Ag3Au5", "space_group": "Pmm2", "property": "plasma frequency and Fermi velocity", "method": {"name": "r²SCAN", "program": "The DFT code and BoltzTraP2 26.3.1", "known_error": "In our tests on 28 metals, its plasma frequencies missed the measured ones by 13% in the median and were mostly too high, most of all in the magnets Fe and FeSn, at 1.7 and 2.6 times the measured."}, "notes": ["BoltzTraP2 interpolated the bands from 4560 irreducible k-points. The sums over the Fermi surface are at 300 K, without spin–orbit coupling. The plasma frequency is Drude's, unscreened. All electrons are taken to have one mean free path λ, which isn't calculated. Correlations that make electrons heavier are left out."], "caution": "The crystal's structure or ground state is in some doubt; see the notes after the results.", "values": {"plasma_frequency_eV": 7.81, "rms_fermi_velocity_1e5_m_per_s": 12.5, "resistivity_times_mean_free_path_1e-16_ohm_m2": 10.5, "lowest_plasma_frequency_eV": 7.41, "highest_plasma_frequency_eV": 8.34, "resistivity_times_mean_free_path_along_best_axis_1e-16_ohm_m2": 9.45, "resistivity_times_mean_free_path_along_worst_axis_1e-16_ohm_m2": 11.5}, "structure": {"cell": {"a": 4.139, "b": 5.795, "c": 5.807}, "sites": [["Ag", "1a", 0, 0, 0], ["Ag", "2h", 0.5, 0.2495, 0.2495], ["Au", "1a", 0, 0, 0.4971], ["Au", "1b", 0, 0.5, 0.4961], ["Au", "1b", 0, 0.5, 1.0001], ["Au", "2h", 0.5, 0.2488, 0.7514]], "relaxed_in": "r²SCAN", "starting_structure": "a calculated one from the Alexandria database"}, "ground_state": {"method": "r²SCAN", "program": "dft", "energy_above_hull_meV_per_atom": 9, "magnetic_order": "none"}, "notes_on_the_results": {"notes": ["The plasma frequency is 8.34 eV along b, 7.65 along c and 7.41 along a, with a root mean square of 7.81. On their own k-mesh, these sums have 0.26 states per eV and atom at the Fermi level.", "The resistivity times λ is 9.45 × 10⁻¹⁶ Ω m² along b, 10.9 along c and 11.5 along a, with a harmonic mean of 10.5.", "The remaining notes are on the crystal's structure and ground state.", "Another structure of this formula, one from Alexandria in space group Cmmm, lies 9 meV per atom below the crystal."]}, "run_times": {"this_property": ["r²SCAN single point with band energies (8 atoms, 300 k-points, bands at 100 k-points): 42 s on 4 vCPUs (Intel Xeon).", "r²SCAN single point with band energies, 13 runs (8 atoms, 300 k-points): from 23 s (bands at 320 k-points) to 46 s (bands at 912 k-points) on 16 vCPUs (Intel Xeon), summing to 7.2 min.", "BoltzTraP2, band interpolation and Boltzmann transport, 4 runs (8 atoms): from 9 s (5 bands, 100 irreducible k-points) to 20 s (6 bands, 1,676 irreducible k-points) on 4 vCPUs (AMD EPYC), summing to 50 s.", "BoltzTraP2, band interpolation and Boltzmann transport (8 atoms, 6 bands, 4,560 irreducible k-points): 72 s on 32 vCPUs (Intel Xeon).", "Together these used 2.7 vCPU-hours."]}}